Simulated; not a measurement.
{"formula": "SrMgAg2Zn2", "space_group": "P-3m1", "property": "plasma frequency and Fermi velocity", "method": {"name": "r²SCAN", "program": "The DFT code and BoltzTraP2 26.3.1", "known_error": "In our tests on 28 metals, its plasma frequencies missed the measured ones by 13% in the median and were mostly too high, most of all in the magnets Fe and FeSn, at 1.7 and 2.6 times the measured."}, "notes": ["BoltzTraP2 interpolated the bands from 506 irreducible k-points. The sums over the Fermi surface are at 300 K, without spin–orbit coupling. The plasma frequency is Drude's, unscreened. All electrons are taken to have one mean free path λ, which isn't calculated. Correlations that make electrons heavier are left out."], "structure": {"cell": {"a": 4.528, "c": 7.33}, "sites": [["Sr", "1a", 0, 0, 0], ["Mg", "1b", 0, 0, 0.5], ["Ag", "2d", "1/3", "2/3", 0.3142], ["Zn", "2d", "1/3", "2/3", 0.6931]], "relaxed_in": "r²SCAN", "starting_structure": "a calculated one from the Alexandria database"}, "values": {"plasma_frequency_eV": 5.98, "rms_fermi_velocity_1e5_m_per_s": 8.68, "resistivity_times_mean_free_path_1e-16_ohm_m2": 12.8, "lowest_plasma_frequency_eV": 3.91, "highest_plasma_frequency_eV": 6.78, "resistivity_times_mean_free_path_along_best_axis_1e-16_ohm_m2": 10.3, "resistivity_times_mean_free_path_along_worst_axis_1e-16_ohm_m2": 25.3}, "ground_state": {"method": "r²SCAN", "program": "dft", "energy_above_hull_meV_per_atom": 24, "magnetic_order": "none"}, "notes_on_the_results": {"notes": ["The plasma frequency is 6.78 eV in the ab plane and 3.91 along c, with a root mean square of 5.98. On their own k-mesh, these sums have 0.39 states per eV and atom at the Fermi level.", "The resistivity times λ is 10.3 × 10⁻¹⁶ Ω m² in the ab plane and 25.3 along c, with a harmonic mean of 12.8."]}, "run_times": {"this_property": ["r²SCAN single point with band energies, 2 runs (6 atoms, 450 k-points): 18 s (bands at 80 k-points) and 27 s (bands at 202 k-points) on 4 vCPUs (AMD EPYC).", "r²SCAN single point with band energies, 3 runs (6 atoms, 450 k-points): from 11 s to 12 s (both of those: bands at 320 k-points) on 16 vCPUs (AMD EPYC), summing to 34 s.", "BoltzTraP2, band interpolation and Boltzmann transport, 3 runs (6 atoms): from 9 s (5 bands, 80 irreducible k-points) to 10 s (5 bands, 506 irreducible k-points) on 4 vCPUs (AMD EPYC), summing to 28 s.", "Together these used 14 vCPU-minutes."]}}